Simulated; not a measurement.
{"property": "binding energies and charge levels of a defect pair", "host": "silicon", "formula": "Si", "space_group": "Fd-3m", "defect": "Bi on a site of Si next to Ga on a site of Si", "symbol": "Bi_Si–Ga_Si", "method": "The defects' values and the gaps are calculated by DFT, and not measured. The main ones are the hybrid HSE06's, with r²SCAN's beside them where those were obtained. The program is the DFT code, a plane-wave PAW code, at 420 eV, with one mean-value k-point in each supercell. In every functional the cell is held at r²SCAN's lattice, and the host's sites and the distances between them are r²SCAN's. At each charge r²SCAN relaxed many starts in the small cell (sites, bonds made or broken, spins and random moves), and the best of those in the main cell. HSE06 then relaxed the best few at the charges that might be stable, with further starts where a carrier might settle on one atom. In the main cell the lowest states' energies add r²SCAN's change from that k-point to a 2×2×2 mesh. Charged cells have Kumagai and Oba's correction (Phys. Rev. B 89, 195205), by our own code, with the static permittivity. Band edges are the perfect crystal's in the same functional, a hybrid's from a coarse mesh plus r²SCAN's change to a fine one, and they aren't shifted to the measured gap. As a check of the size, r²SCAN's lowest structures were relaxed again in the large cell. There is no spin–orbit coupling, dispersion term or vibrational energy. Each run's spin is collinear and fixed. Open shells with no net spin were tried only on dangling bonds in a covalent crystal, or where some moments had turned over by themselves. Holes on separate anions were mostly tried only with parallel spins, so their net spin is undecided.", "known_error": "Against 60 measured levels of pairs, most of them in Si and none a deep one in an oxide, this method's HSE06 missed by 0.09 eV on average and by at most 0.42, so close levels or spins may be in the wrong order, and 14 of the 60 came out metastable or at or beyond a band's edge. Against 18 measured binding energies HSE06 missed by 0.21 eV on average and by at most 0.74, nearly always binding too strongly. Other functionals' values weren't checked against measurements. Levels in wide-gap oxides and nitrides are probably less sure, since they move with the share of exact exchange. The large cell moved about 95% of r²SCAN's levels and bindings by 0.09 eV or less, though it tends to move a layered host's further. Searching 61 defects again, with three times the random moves, found a lower state in HSE06 for 5 of them, by 0.2 to 0.5 eV, and at 7 of 183 stable charges.", "definitions": "The two parts are nearest neighbours of their kinds of site, and an interstitial lies beside its partner or on an atom beside it. A binding energy is the separate parts' energy less the pair's, so it's positive where they attract. At a fixed charge the parts share it in the cheapest way that their counted states allow, which may leave a hole (h⁺) or an electron (e⁻) to the crystal. At a given Fermi level each has its own stable charge, and electrons come and go at that level. A neutral defect is the lowest of its neutral state and its charged ones with their carriers given to the crystal, at the band's edge or self-trapped. Each charge has the lowest sites, shape and spin that were found for it, so a level may join states on unlike sites. Levels are thermodynamic. Stable charges, structures and unlabelled values are HSE06's. A level at or just beyond an edge is of a localised state, and may lie inside the real gap, above all where HSE06's is too narrow. Another functional's values are for the same charges, from its own valence band, and may lie outside its own gap. They're left out where no such state was obtained in it, or its lowest isn't counted. A state isn't counted if a carrier has over 30% of its weight spread on the far half of the atoms, so shallow, hydrogen-like levels are missing, and such a donor or acceptor shows as charged across the gap. Nor is one in which the host breaks down at an extreme charge, by joining its anions with more holes than the parts bring or by further atoms leaving their sites, though most that have a milder charge's shape do count, as do most pairs with v_O at +2. Such states weren't searched in full. A state's energy is its cell's less the perfect cell's, with its electrons exchanged at the valence band's top and no reservoir for its atoms. Its nearest atoms are in Å from its middle. An atom's moment is the spin in its share of the cell, which can be a neighbour's dangling bond's. A small v is a vacancy.", "notes_with_values_in_HSE06_unless_they_name_another_method": [], "band_gap_eV": {"HSE06": 1.14, "r2SCAN": 0.77}, "binding_energies": {"at_fixed_charge": [{"reaction": "Bi_Si(+1) + Ga_Si(-1) → Bi_Si–Ga_Si(0)", "binding_eV": {"HSE06": 0.67, "r2SCAN": 0.65, "r2SCAN_in_the_large_cell": 0.65}}], "by_fermi_level_in_HSE06": [{"fermi_level": "the valence band's top", "reaction": "Bi_Si(+1) + Ga_Si(-1) → Bi_Si–Ga_Si(0)", "binding_eV": {"HSE06": 0.67}}, {"fermi_level": "mid-gap", "reaction": "Bi_Si(+1) + Ga_Si(-1) → Bi_Si–Ga_Si(0)", "binding_eV": {"HSE06": 0.67}}, {"fermi_level": "the conduction band's bottom", "reaction": "Bi_Si(0) + Ga_Si(-1) → Bi_Si–Ga_Si(0) + e⁻", "binding_eV": {"HSE06": 0.63}}], "between_neutral_defects_in_HSE06": {"binding_eV": {"HSE06": 1.77}, "with_their_carriers_in_the_crystal": ["Ga_Si(-1)"]}, "further_apart_in_r2SCAN": {"charge": 0, "about": "Some pairings beyond nearest neighbours, on the nearest pair's kinds of site, each relaxed once at its spin, with no search. A negative energy means that it's bound more strongly.", "pairings": [{"sites_apart_Å": 3.85, "energy_above_the_nearest_pair_eV": {"r2SCAN": 0.34}}, {"sites_apart_Å": 4.52, "energy_above_the_nearest_pair_eV": {"r2SCAN": 0.35}}, {"sites_apart_Å": 5.45, "energy_above_the_nearest_pair_eV": {"r2SCAN": 0.41}}]}}, "stable_charges_in_HSE06": [0], "charge_transition_levels": [], "parts_alone": {"Bi_Si": {"stable_charges_in_HSE06": [1, 0], "charge_transition_levels": [{"transition": "(+1/0)", "above_valence_band_eV": {"HSE06": 1.1}, "below_conduction_band_in_HSE06_eV": 0.04}]}, "Ga_Si": {"stable_charges_in_HSE06": [-1], "charge_transition_levels": []}}, "states": [{"method": "HSE06, with r²SCAN's change to the finer mesh in its energy", "charge": 0, "stable_for_fermi_levels_eV": [0.0, 1.14], "net_spin_μB": 0, "structure": "One Bi lies on a 4-fold site of Si, with 3 Si at 2.61 Å and 1 Ga at 2.67 Å. One Ga lies 0.39 Å from a 4-fold site of Si, with 3 Si at 2.36 Å and 1 Bi at 2.67 Å. Those two atoms are 2.67 Å apart.", "energy_eV": {"HSE06": -14909.897}, "of_which_Kumagai_Oba_correction_eV": 0, "nearest_atoms": ["Bi 0.77 0.77 -0.77", "Ga -0.77 -0.77 0.77", "Si -1.98 0.86 1.98", "Si -1.98 -1.97 -0.86", "Si 0.86 -1.98 1.98", "Si 2.31 -0.66 -2.31", "Si 2.31 2.31 0.66", "Si -0.66 2.31 -2.31"]}], "search": {"charges_tried": [-2, -1, 0, 1, 2], "r2SCAN_relaxations_in_the_small_cell": 228, "r2SCAN_relaxations_in_the_main_cell": 6, "HSE06_relaxations": 1}, "host_crystal": {"lattice": "relaxed in r²SCAN", "primitive_cell_Å": ["0.0000 2.7221 -2.7221", "-2.7221 -2.7221 0.0000", "0.0000 2.7221 2.7221"], "atoms_Å": ["Si -2.0415 0.6805 -2.0416", "Si -0.6805 2.0416 2.0416"], "static_permittivity_in_r2SCAN_xx_yy_zz": [11.7, 11.7, 11.7], "supercells": {"small": {"atoms": 64, "nearest_image_Å": 10.9}, "main": {"atoms": 216, "nearest_image_Å": 16.3, "matrix": [[-3, -6, -3], [-3, 0, 3], [-3, 0, -3]], "k_point": [0.23, -0.23, -0.25]}, "large": {"atoms": 512, "nearest_image_Å": 21.8}}}, "run_times": ["search of many r²SCAN relaxations, four at a time, in the small cell, 9 runs (64 atoms): 311 to 707 s each on 16 vCPUs (AMD EPYC).", "r²SCAN relaxation, in the main cell, 10 runs: 70 to 235 s each on 8 vCPUs (AMD EPYC).", "HSE06 band edges, in the primitive cell (2 atoms): 7 s on 32 vCPUs (AMD EPYC).", "r²SCAN band edges, in the primitive cell, 2 runs (2 atoms): 6 to 14 s each on 32 vCPUs (AMD EPYC).", "HSE06 relaxation, in the main cell, 2 runs: 7 to 9 s each on one H100.", "r²SCAN single point, in the main cell on 2×2×2 k-points, 6 runs: 84 to 315 s each on 16 vCPUs (AMD EPYC).", "r²SCAN single point, in the main cell: 75 s on 8 vCPUs (AMD EPYC).", "r²SCAN relaxation, in the large cell: 113 s on 32 vCPUs (AMD EPYC).", "r²SCAN relaxation, in the large cell: 9 s on one H100."]}